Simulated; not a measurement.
{"series": "A radical breaks one of a surface atom's bonds (the etchant: F; the surface: α-quartz SiO₂(0001) with 9.7 F per nm²; the site: 1; the atom's end groups at first: F₂; the atom that the radical attacks: the reacting one; the kind of bond: one to the solid; the earlier steps' gas: HF)", "what_changes": "the number of earlier steps on that atom", "about": "These values are gathered from the members' own records, and the series may have further members that aren't given here. A pair of members is compared in the methods that have both. The methods disagree on it if two put it in opposite orders, each by more than any stated margin, and it's otherwise too close to tell if one is within that margin. Signs are counted likewise. A percentage is null where the mean size is within the margin. Agreement between methods doesn't show that they're right.", "quantities": [{"quantity": "the adsorption energy, in eV", "methods_and_checks": ["Plane-wave PAW DFT on slabs in the DFT code, with no zero-point terms. A learned potential proposed the structures, r²SCAN+rVV10 converged them, and any other method is a single point on those. For five abstractions of H from silanes and germane by H or Br atoms in the gas, whose measured activation energies are 0.03 to 0.22 eV, r²SCAN+rVV10 and HSE06-D3(BJ) gave no barrier, and CCSD(T) on r²SCAN+rVV10's paths was 67% too low, so all missed our mark. The highest step of one atom's removal didn't predict the measured activation energies of eight whole etches of Si and SiO₂, and missed our mark. Three of those, all by halogens or their atoms, had a stage for which no path to a stable product was found, and the other five were off by 0.8 eV on average (about 80%). RPBE has no dispersion term, so can put a state that dispersion binds, as it does a large adsorbed molecule, far too high. The methods' agreement is therefore also counted without it. A value “on a cluster” is a hybrid's on the slab, corrected to the named method on a cluster that is cut from it, and so isn't independent of that hybrid's."], "members": [{"member": "0, (*O)₂SiF₂, bond to *O (a back bond)", "note": "Its own record lists a doubt.", "r²SCAN+rVV10": -0.33, "CCSD(T) on a cluster": 0.13, "HSE06-D3(BJ)": -0.05, "rev-vdW-DF2": -0.47, "RPBE": -0.09, "ωB97M-V": -0.06}, {"member": "1, (*O)SiF₃, bond to *O (a back bond)", "note": "Its own record lists a doubt.", "r²SCAN+rVV10": -0.13, "CCSD(T) on a cluster": 0.04, "HSE06-D3(BJ)": -0.01, "rev-vdW-DF2": -0.17, "RPBE": -0.01, "ωB97M-V on a cluster": -0.02}], "agreement": {"margin": 0.03, "all methods but CCSD(T) on a cluster and RPBE and ωB97M-V on a cluster": {"on_each_member's_sign": {"agree": 1, "disagree": 0, "too_close_to_tell": 1}, "on_each_pair's_order": {"agree": 1, "disagree": 0}}, "all methods": {"on_each_member's_sign": {"agree": 0, "disagree": 2}, "on_each_pair's_order": {"agree": 0, "disagree": 1}}, "HSE06-D3(BJ) against r²SCAN+rVV10": {"on_each_member's_sign": {"agree": 1, "disagree": 0, "too_close_to_tell": 1}, "on_each_pair's_order": {"agree": 1, "disagree": 0}, "mean_difference": 0.2, "mean_absolute_difference_as_percent_of_the_mean_size": 87.0, "mean_absolute_difference_in_changes_between_members_as_percent_of_their_mean_size": 80.0}, "rev-vdW-DF2 against r²SCAN+rVV10": {"on_each_member's_sign": {"agree": 2, "disagree": 0}, "on_each_pair's_order": {"agree": 1, "disagree": 0}, "mean_difference": -0.09, "mean_absolute_difference_as_percent_of_the_mean_size": 39.1, "mean_absolute_difference_in_changes_between_members_as_percent_of_their_mean_size": 50.0}, "CCSD(T) on a cluster against r²SCAN+rVV10": {"on_each_member's_sign": {"agree": 0, "disagree": 2}, "on_each_pair's_order": {"agree": 0, "disagree": 1}, "mean_difference": 0.315, "mean_absolute_difference_as_percent_of_the_mean_size": 137.0, "mean_absolute_difference_in_changes_between_members_as_percent_of_their_mean_size": 145.0}, "RPBE against r²SCAN+rVV10": {"on_each_member's_sign": {"agree": 1, "disagree": 0, "too_close_to_tell": 1}, "on_each_pair's_order": {"agree": 1, "disagree": 0}, "mean_difference": 0.18, "mean_absolute_difference_as_percent_of_the_mean_size": 78.3, "mean_absolute_difference_in_changes_between_members_as_percent_of_their_mean_size": 60.0}}}, {"quantity": "the reaction energy, in eV", "methods_and_checks": ["Plane-wave PAW DFT on slabs in the DFT code, with no zero-point terms. A learned potential proposed the structures, r²SCAN+rVV10 converged them, and any other method is a single point on those. For five abstractions of H from silanes and germane by H or Br atoms in the gas, whose measured activation energies are 0.03 to 0.22 eV, r²SCAN+rVV10 and HSE06-D3(BJ) gave no barrier, and CCSD(T) on r²SCAN+rVV10's paths was 67% too low, so all missed our mark. The highest step of one atom's removal didn't predict the measured activation energies of eight whole etches of Si and SiO₂, and missed our mark. Three of those, all by halogens or their atoms, had a stage for which no path to a stable product was found, and the other five were off by 0.8 eV on average (about 80%). RPBE has no dispersion term, so can put a state that dispersion binds, as it does a large adsorbed molecule, far too high. The methods' agreement is therefore also counted without it. A value “on a cluster” is a hybrid's on the slab, corrected to the named method on a cluster that is cut from it, and so isn't independent of that hybrid's."], "members": [{"member": "0, (*O)₂SiF₂, bond to *O (a back bond)", "note": "Its own record lists a doubt.", "r²SCAN+rVV10": -0.95, "CCSD(T) on a cluster": -0.66, "HSE06-D3(BJ)": -0.68, "rev-vdW-DF2": -1.04, "RPBE": -0.8, "ωB97M-V": -0.74}, {"member": "1, (*O)SiF₃, bond to *O (a back bond)", "note": "Its own record lists a doubt.", "r²SCAN+rVV10": -0.62, "CCSD(T) on a cluster": -0.45, "HSE06-D3(BJ)": -0.5, "rev-vdW-DF2": -0.95, "RPBE": -1.5, "ωB97M-V on a cluster": -0.49}], "agreement": {"margin": 0.03, "all methods but CCSD(T) on a cluster and RPBE and ωB97M-V on a cluster": {"on_each_member's_sign": {"agree": 2, "disagree": 0}, "on_each_pair's_order": {"agree": 1, "disagree": 0}}, "all methods": {"on_each_member's_sign": {"agree": 2, "disagree": 0}, "on_each_pair's_order": {"agree": 0, "disagree": 1}}, "HSE06-D3(BJ) against r²SCAN+rVV10": {"on_each_member's_sign": {"agree": 2, "disagree": 0}, "on_each_pair's_order": {"agree": 1, "disagree": 0}, "mean_difference": 0.195, "mean_absolute_difference_as_percent_of_the_mean_size": 24.8, "mean_absolute_difference_in_changes_between_members_as_percent_of_their_mean_size": 45.5}, "rev-vdW-DF2 against r²SCAN+rVV10": {"on_each_member's_sign": {"agree": 2, "disagree": 0}, "on_each_pair's_order": {"agree": 1, "disagree": 0}, "mean_difference": -0.21, "mean_absolute_difference_as_percent_of_the_mean_size": 26.8, "mean_absolute_difference_in_changes_between_members_as_percent_of_their_mean_size": 72.7}, "CCSD(T) on a cluster against r²SCAN+rVV10": {"on_each_member's_sign": {"agree": 2, "disagree": 0}, "on_each_pair's_order": {"agree": 1, "disagree": 0}, "mean_difference": 0.23, "mean_absolute_difference_as_percent_of_the_mean_size": 29.3, "mean_absolute_difference_in_changes_between_members_as_percent_of_their_mean_size": 36.4}, "RPBE against r²SCAN+rVV10": {"on_each_member's_sign": {"agree": 2, "disagree": 0}, "on_each_pair's_order": {"agree": 0, "disagree": 1}, "mean_difference": -0.365, "mean_absolute_difference_as_percent_of_the_mean_size": 65.6, "mean_absolute_difference_in_changes_between_members_as_percent_of_their_mean_size": 312.1}}}]}